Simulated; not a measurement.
{"formula": "LaRhSb", "space_group": "I4_1md", "property": "optical response and colour of a metal", "method": {"name": "r²SCAN+rVV10", "program": "dft", "known_error": "In our tests on 21 metals, its reflectance near 633 nm missed the measured one by 4 percentage points in the median, but by 19 to 28 in copper, TiN and AuAl₂, and in an earlier test by 38 in VN."}, "notes": ["The spectrum is that of independent particles, without local fields or spin–orbit coupling. The free electrons' damping isn't calculated, but taken as 0.1 eV. The transitions between bands are smeared by 0.1 eV, and their lifetimes, which would smooth peaks and dips, are left out.", "A reflectance is a flat surface's at normal incidence, and the colour is that of its mirror reflection in daylight. They and ε are means over polarisations. The film is free-standing and has that mean ε, and the sunlight is AM1.5G. The sphere is far smaller than the wavelength, and a value for a range is a mean over photon energy.", "r²SCAN+rVV10 misplaces the f levels of La, so the transitions from or to them are unreliable.", "The lowest plasmon is taken as the first energy at which ε₁ rises through zero with an ε₂ under 2, or under 5 if that zero is sharp. The strongest peak of energy loss can lie far higher. Over 8 eV ε₁ often grazes zero, so the plasmon can be many eV wide, and another zero could have counted. Its energy hasn't been tested against measurement."], "caution": "The crystal's structure or ground state is in some doubt; see the notes after the results.", "values": {"unscreened_plasma_energy_of_free_electrons_eV": 2.72, "least_unscreened_plasma_energy_over_polarisations_eV": 2.03, "polarisation_of_plasmon_and_onset": "across c", "lowest_plasmon_eV": 13.53, "interband_onset_eV": null, "reflectance_percent": {"450 nm": 39, "550 nm": 46, "633 nm": 56, "650 nm": 57}, "permittivity_at_633_nm": {"ε1": -3.7, "ε2": 18}, "interband_ε2": {"0.5 eV": 40, "0.75 eV": 26, "1 eV": 18, "1.25 eV": 24, "1.5 eV": 19, "2 eV": 16, "3 eV": 9.4, "5 eV": 8.0}, "plasmonic_quality_−ε1/ε2_at_633_nm": 0.2, "colour_CIELAB": {"L*": 74, "a*": 5, "b*": 8, "C*": 10}, "sunlight_absorbed_by_an_opaque_piece_percent": 51, "daylight_through_a_10_nm_film_percent": 35, "width_of_hyperbolic_range_eV": 0.0, "absorption_of_a_small_sphere_in_water_um2_per_um3": {"400 to 700 nm": 19, "700 to 1350 nm": 5.1}, "mean_interband_ε2_from_800_to_2500_nm": 23}, "structure": {"cell": {"a": 4.266, "c": 16.386}, "sites": [["La", "4a", 0, 0, 0], ["Rh", "4a", 0, 0, 0.4322], ["Sb", "4a", 0, 0, 0.5906]], "relaxed_in": "r²SCAN+rVV10", "starting_structure": "a calculated one from the Alexandria database"}, "ground_state": {"method": "r²SCAN+rVV10", "program": "dft", "energy_above_hull_meV_per_atom": 19, "magnetic_order": "none"}, "notes_on_the_results": {"notes": ["The free electrons' plasma energy is 2.72 eV (3.0 across c and 2.0 along c). The plasmon is given for light polarised across c, where the crystal conducts best. That polarisation's ε₁ first rises through zero at 0.78 eV, but with an ε₂ of 16 that is too damped to count as a plasmon. The lowest zero that is sharp, or has little loss, is the plasmon at 13.53 eV. By axis, the lowest plasmons are: none under 8 eV (a zero at 0.78 eV is too damped) across c and 6.49 eV (a zero at 0.19 eV is too damped) along c.", "Up to 8 eV, the mean ε₂ of the transitions between bands has a local peak of 48 at 0.4 eV. For light polarised across c, the ε₂ of the transitions between bands is already over 1 at 0.3 eV, the lowest energy that is looked at, so no onset is given. A clear window, in which it stays under 1 just above the plasmon, is looked for only where the plasmon lies under 5 eV.", "At 633 nm, depending on the polarisation, it reflects 59% across c and 51% along c, a contrast of 7 points by the unrounded values.", "The absorption of a small sphere of it in water has no strong, clear peak between 0.5 and 5 eV, but rises to 53 μm² per μm³ by 5 eV. The sphere's plasmon needs ε₁ near −3.5 and a small ε₂.", "From 1.18 eV to 1.87 eV, ε₁ is negative for one polarisation and positive for another, and that is the widest of several such stretches. But to count as hyperbolic it has to be larger in size than ε₂ in both, and no such range is 0.05 eV wide. Within that stretch it comes nearest at 1.40 eV, where ε is 12 + 21i across c and −7.5 + 22i along c.", "The remaining notes are on the crystal's structure and ground state.", "The crystal lies 19 meV per atom above another structure of this formula, one from the Materials Project in space group Pnma."]}, "run_times": {"this_property": ["r²SCAN+rVV10 single point with independent-particle optics (6 atoms, 400 k-points, 200-point k-mesh for the optics, 120 bands, k·p interpolation between the k-points): 94 s on 4 vCPUs (Intel Xeon)."]}}